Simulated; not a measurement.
{"subject": "Segregation of Cu to the coincidence interface of Ru(0001) with two sheets of graphene", "series": ["Guests at the coincidence interface of Ru(0001) with two sheets of graphene, in which the guest changes", "Cu at the interfaces of Ru (hcp), in which the other material or the faces that meet changes"], "method": "Plane-wave PAW r²SCAN+rVV10, at a cutoff of 450 eV, with no spin–orbit coupling, zero-point energy or entropy. The periodic cell has 155 sites and one guest for every 0.82 nm² of the interface, 9.7 Å from its images. Its size is fixed, and its second interface, whose atoms are held, is 15.4 Å away across the Ru. The learned potential PET-MAD proposed forms at the interface from 25 starts. r²SCAN+rVV10 relaxed 6 of those forms, mostly the likeliest to be lowest. The perfect crystal, in a cell of 96 sites, was searched likewise. The starts had the guest both on sites and in holes, and an atom that it replaces goes to the perfect crystal. A guest beside a vacancy wasn't tried, and a large one may lie lower there. Nor was it tried on the sites of the C or inside that, where it may lie lower. Relaxations ran to 0.015 eV/Å, looser than the program's default, on 6 k-points with a Gaussian smearing of 0.25 eV. Each energy is a single point on 31 k-points, at a smearing of 0.15 eV, with a search for lower electronic states, extrapolated to no smearing. In those the program solves a few k-points and interpolates to the rest, which isn't its default, and the search's trials take a coarser mesh. The other cells' meshes are about as dense. The other methods are such single points on r²SCAN+rVV10's lowest structures, scaled to their own volume of Ru: rev-vdW-DF2 (390 eV, lengths × 1.0054) and RPBE+D4 (390 eV, lengths × 1.0022). Neighbours are an element's atoms up to 1.25 times as far as its nearest. A segregation energy is a form's energy less that of the guest's lowest form in the perfect crystal, so a negative one means that the interface binds it. Whether the guest would dissolve or precipitate isn't tested.", "known_errors": "In our tests on 6 cases at interfaces, twice the area moved the lowest segregation energy by 0.04 eV on average (8% of the mean size, and at most 0.11 eV), and the change in the work of separation by 0.07 eV on average (8% of the mean size, and at most 0.18 eV). Harder searches on other potentials found a form over 0.05 eV lower, in the bulk or at the interface, in none of 20 random cases, and on the faces in 4 of 20. None of those tests had a compound wire or SiO2. ", "lab_check": "Too few measurements could be compared to pass or fail our segregation energies at interfaces. Against the only one, a loosely measured enthalpy at Al's interface with Al₂O₃, r²SCAN bound the guest too weakly, by 57% of the measured size.", "clean_interface": {"method": "r²SCAN+rVV10", "surface_cells_of_wire_and_partner": [13, 16], "angle_between_their_shortest_lattice_vectors_deg": 13.9, "wire_strain_percent": 0, "partner_principal_strains_percent": [-1.0, -1.0], "wire_thickness_A": 15.4, "partner_thickness_A": 6.3, "wire_atoms_in_a_full_layer": 13, "wire_atoms_added_at_the_interface": 0, "wires_outer_layers": [{"atoms": 13, "spacing_from_the_partners_first_layer_A": 2.46}], "pairs_across_the_interface": {"Ru-C": {"shortest_A": 2.22, "within_2.66_A": {"pairs_per_nm2": 19.5, "mean_A": 2.38}}}, "work_of_separation_J_m2": 0.72, "work_of_parting_one_layer_within_the_wire_J_m2": 6.76, "found_by": "learned potentials' searches over translations and the number of the wire's atoms, with the lowest forms relaxed in r²SCAN+rVV10. The orientation and termination were chosen, and the interface was kept sharp."}, "doubts": ["Some of these results are doubtful; see the notes after them."], "in_the_perfect_crystal": [{"form": "in place of Ru", "r²SCAN+rVV10": {"site_without_the_guest": {"neighbours": "12 Ru at a mean 2.66 Å", "Voronoi_volume_A3": 13.4}, "guest_to_neighbours_A": {"Ru": [2.64, 2.64, 2.64, 2.64, 2.64, 2.64, 2.7, 2.7, 2.7, 2.7, 2.7, 2.7]}, "guest_Voronoi_volume_A3": 13.5, "largest_move_of_the_host_A": 0.02, "guest_Bader_charge_e": 0.06, "guest_Hirshfeld_moment_muB": 0.0}, "rev-vdW-DF2": {"guest_Hirshfeld_moment_muB": 0.0}, "RPBE+D4": {"guest_Hirshfeld_moment_muB": 0.0}}], "at_the_interface": [{"form": "in place of Ru, 1.3 Å from the plane (the roomiest site)", "such_places_per_nm2": 3.66, "r²SCAN+rVV10": {"site_without_the_guest": {"neighbours": "9 Ru at a mean 2.64 Å and 8 C at a mean 3.23 Å", "Voronoi_volume_A3": 14.4}, "guest_to_neighbours_A": {"Ru": [2.57, 2.58, 2.59, 2.67, 2.68, 2.69, 2.69, 2.7, 2.7], "C": [2.99, 3.01, 3.15, 3.18, 3.35, 3.35, 3.5, 3.56, 3.71]}, "guest_Voronoi_volume_A3": 14.6, "largest_move_of_the_host_A": 0.14, "guest_Bader_charge_e": 0.07, "guest_Hirshfeld_moment_muB": 0.0}, "rev-vdW-DF2": {"guest_Hirshfeld_moment_muB": 0.0}, "RPBE+D4": {"guest_Hirshfeld_moment_muB": 0.0}}, {"form": "in place of Ru, 1.2 Å from the plane", "such_places_per_nm2": 3.66, "r²SCAN+rVV10": {"site_without_the_guest": {"neighbours": "3 C at a mean 2.65 Å and 9 Ru at a mean 2.66 Å", "Voronoi_volume_A3": 13.5}, "guest_to_neighbours_A": {"Ru": [2.57, 2.58, 2.58, 2.66, 2.66, 2.69, 2.69, 2.7, 2.71], "C": [2.91, 2.99, 3.1, 3.19, 3.36, 3.37, 3.38, 3.56]}, "guest_Voronoi_volume_A3": 14.5, "largest_move_of_the_host_A": 0.49, "guest_Bader_charge_e": 0.08, "guest_Hirshfeld_moment_muB": 0.0}}, {"form": "in place of Ru, 1.2 Å from the plane", "such_places_per_nm2": 3.66, "r²SCAN+rVV10": {"site_without_the_guest": {"neighbours": "3 C at a mean 2.52 Å and 9 Ru at a mean 2.67 Å", "Voronoi_volume_A3": 13.1}, "guest_to_neighbours_A": {"Ru": [2.57, 2.58, 2.58, 2.64, 2.67, 2.67, 2.68, 2.69, 2.7], "C": [2.73, 2.81, 2.98, 3.21, 3.27, 3.28, 3.3]}, "guest_Voronoi_volume_A3": 14.0, "largest_move_of_the_host_A": 0.34, "guest_Bader_charge_e": 0.1, "guest_Hirshfeld_moment_muB": 0.0}}, {"form": "in place of Ru, 1.2 Å from the plane", "such_places_per_nm2": 3.66, "r²SCAN+rVV10": {"site_without_the_guest": {"neighbours": "3 C at a mean 2.55 Å and 9 Ru at a mean 2.66 Å", "Voronoi_volume_A3": 13.1}, "guest_to_neighbours_A": {"Ru": [2.56, 2.58, 2.58, 2.66, 2.67, 2.67, 2.68, 2.68, 2.73], "C": [2.71, 2.73, 3.06, 3.11, 3.18, 3.29, 3.35]}, "guest_Voronoi_volume_A3": 13.9, "largest_move_of_the_host_A": 0.42, "guest_Bader_charge_e": 0.1, "guest_Hirshfeld_moment_muB": 0.0}}, {"form": "in place of Ru, 1.3 Å from the plane (the tightest site)", "such_places_per_nm2": 1.22, "r²SCAN+rVV10": {"site_without_the_guest": {"neighbours": "4 C at a mean 2.60 Å and 9 Ru at a mean 2.65 Å", "Voronoi_volume_A3": 12.8}, "guest_to_neighbours_A": {"Ru": [2.56, 2.57, 2.57, 2.64, 2.67, 2.68, 2.69, 2.69, 2.72], "C": [2.63, 2.78, 3.0, 3.05, 3.19]}, "guest_Voronoi_volume_A3": 13.8, "largest_move_of_the_host_A": 0.52, "guest_Bader_charge_e": 0.1, "guest_Hirshfeld_moment_muB": 0.0}}, {"form": "in place of Ru, 3.3 Å from the plane", "such_places_per_nm2": 3.66, "r²SCAN+rVV10": {"site_without_the_guest": {"neighbours": "12 Ru at a mean 2.65 Å", "Voronoi_volume_A3": 13.2}, "guest_to_neighbours_A": {"Ru": [2.56, 2.6, 2.62, 2.64, 2.64, 2.67, 2.67, 2.69, 2.69, 2.7, 2.71, 2.71]}, "guest_Voronoi_volume_A3": 13.3, "largest_move_of_the_host_A": 0.29, "guest_Bader_charge_e": 0.09, "guest_Hirshfeld_moment_muB": 0.0}}], "cohesion": {"method": "The cell is parted between its two materials by 13 Å of vacuum, with a dipole correction, and relaxed. The change in the work of separation is the guest's energy on the faces less that in its lowest form at the interface (Rice and Wang's measure), so a positive one strengthens it and a negative one embrittles it. This is ideal brittle parting, with no plasticity, and it matters only as far as the guest gathers there. r²SCAN+rVV10 relaxed 4 of the potential's forms on the faces. The two materials stay joined at the cell's second interface.", "lab_check": "This sort missed its lab check, of the sign of a guest's effect on adhesion. With the guest in the lowest form that counted on either face, r²SCAN (in some cases r²SCAN+rVV10) had the right sign in 12 of 13 cases where it lowers a measured adhesion, and in 6 of 11 where it raises one (3 of 11 before we found values on oxides' faces unsound, and stopped counting them). With the guest kept on the wire's face those were 9 of 13 and 9 of 11. Most of the measurements are loose, and a bare face can be far more reactive than a real one.", "with_the_guest_on_the_face_of_the_wire": {"form": "in place of Ru, in the outermost plane of the face of Ru", "r²SCAN+rVV10": {"site_without_the_guest": {"neighbours": "9 Ru at a mean 2.66 Å"}, "guest_to_neighbours_A": {"Ru": [2.66, 2.66, 2.66, 2.7, 2.7, 2.7, 2.7, 2.7, 2.7]}, "largest_move_of_the_host_A": 0.08, "guest_Bader_charge_e": 0.01, "guest_Hirshfeld_moment_muB": 0.0, "change_in_work_function_eV": -0.03}, "rev-vdW-DF2": {"guest_Hirshfeld_moment_muB": 0.0}, "RPBE+D4": {"guest_Hirshfeld_moment_muB": 0.0}, "change_in_work_of_separation_eV_per_guest": {"r²SCAN+rVV10": -0.01, "rev-vdW-DF2": -0.01, "RPBE+D4": 0.07}, "at_this_coverage": {"r²SCAN+rVV10": {"J_m2": 0.0, "percent_of_the_clean_work": -0.3}}}, "with_the_guest_on_the_face_of_the_other_material": {"form": "added, 2.1 Å beyond the outermost plane of the face of C", "r²SCAN+rVV10": {"guest_to_neighbours_A": {"C": [2.15, 2.17]}, "largest_move_of_the_host_A": 0.09, "guest_Bader_charge_e": 0.15, "guest_Hirshfeld_moment_muB": 0.73, "change_in_work_function_eV": 0.39, "segregation_energy_eV": 2.49}, "rev-vdW-DF2": {"guest_Hirshfeld_moment_muB": 0.64}, "RPBE+D4": {"guest_Hirshfeld_moment_muB": 0.66}, "change_in_work_of_separation_eV_per_guest": {"r²SCAN+rVV10": 3.5, "rev-vdW-DF2": 3.2, "RPBE+D4": 3.56}, "at_this_coverage": {"r²SCAN+rVV10": {"J_m2": 0.68, "percent_of_the_clean_work": 95.1}}, "agreement": "The methods agree on the sign. In r²SCAN+rVV10, rev-vdW-DF2 and RPBE+D4 it raises the work of this parting, which isn't the easiest. They span 0.36 eV, or 10% of the largest."}}, "structure": {"about": "The lowest form at the interface, relaxed in r²SCAN+rVV10, in Å, from the guest outwards. The interface is normal to z.", "cell": [[9.439, 2.335, 0.0], [-6.742, 7.006, 0.0], [-5.394, 1.557, 21.679]], "atoms": "Cu 0.00 0.00 0.00; Ru -1.33 0.76 -2.06; Ru 1.35 0.76 -2.07; Ru 0.00 -1.55 -2.07; Ru 1.36 2.30 -0.02; Ru -1.34 2.32 -0.01; Ru 1.32 -2.34 0.01; Ru -2.69 0.00 0.01; Ru 2.70 -0.02 0.02; Ru -1.34 -2.35 0.03; C -0.71 -0.81 2.79; C 0.63 -1.19 2.70; C -1.05 0.55 2.92; C 1.64 -0.21 2.72; C -0.04 1.53 2.98; C 1.30 1.14 2.87; C -1.71 -1.76 2.49; C 0.97 -2.52 2.31; Ru 0.01 3.10 -2.02; Ru -2.67 -1.56 -2.03; C -2.39 0.94 2.68; Ru 2.69 -1.56 -2.03; C 2.96 -0.59 2.35; C -0.38 2.89 2.83; C 2.29 2.12 2.63; C -3.06 -1.38 2.38; C -1.39 -3.12 2.30; C -3.39 -0.02 2.41; Ru 0.01 -0.01 -4.16; C -0.05 -3.52 2.26; C 2.31 -2.94 2.23; C -2.73 2.29 2.56; C 3.33 -1.97 2.25; C -1.72 3.26 2.61; Ru -4.04 0.78 -2.04; Ru -2.69 3.11 -2.04; Ru 2.72 3.09 -2.05; Ru 4.05 0.78 -2.04; Ru -1.34 -3.91 -2.04; C 3.98 0.37 2.30; Ru 1.35 -3.90 -2.06; C 3.64 1.73 2.37; Ru -4.04 2.37 -0.01; C 0.62 3.86 2.64; Ru 4.08 -2.36 0.05; C 1.96 3.47 2.56; Ru -2.69 -0.01 -4.17; Ru -1.34 2.33 -4.18; Ru 1.36 2.33 -4.18; Ru -1.34 -2.35 -4.18; Ru 2.71 -0.01 -4.18; Ru 1.36 -2.34 -4.18; C -4.76 0.35 2.27; Ru -5.35 -0.02 0.05; C -4.07 2.68 2.23; Ru 5.39 -0.01 -0.03; C 4.68 -2.39 2.31; C 5.35 -0.02 2.20; C -5.10 1.72 2.21; C 0.34 0.18 5.96; C -0.67 -0.79 5.89; Ru 5.40 -1.58 -2.04; C 1.69 -0.21 5.89; C -0.33 -2.15 5.77; C 0.01 1.55 6.02; C -2.02 -0.40 5.87; Ru -4.04 2.33 -4.17; Ru 4.05 -2.34 -4.16; Ru 4.06 2.32 -4.16; Ru 0.00 -4.68 -4.17; C 5.69 -1.40 2.26; C 2.02 -1.57 5.77; C 1.02 -2.54 5.72; C -1.35 1.94 5.96; C -2.36 0.97 5.89; Ru -1.34 0.77 -6.30; Ru 1.36 0.77 -6.30; Ru 0.01 -1.57 -6.30; C 2.70 0.77 5.87; C 1.02 2.52 5.96; C -3.03 -1.37 5.80; C -1.34 -3.13 5.76; C 2.37 2.13 5.89; Ru 5.40 -0.01 -4.16; C -2.69 -2.74 5.79; C 3.37 -1.96 5.76; C -1.68 3.30 5.89; C -3.70 1.35 5.77; Ru 0.01 3.10 -6.29; Ru -2.69 -1.56 -6.29; Ru 2.70 -1.56 -6.29; C 4.05 0.38 5.80; C 0.68 3.88 5.89; Ru -6.74 2.28 -0.01; Ru 6.77 -2.32 0.02; C -6.48 2.11 2.23; C -0.67 4.27 5.87; C -4.38 -0.98 5.79; C 4.39 -0.98 5.79; C -4.71 0.38 5.76; C -3.03 3.69 5.77; C -4.04 2.72 5.72; Ru -4.04 0.77 -6.31; Ru 2.71 3.11 -6.31; Ru 1.36 -3.90 -6.30; Ru 4.06 0.77 -6.30; C 7.03 -1.80 2.32; Ru 6.75 -2.34 -4.16; C 5.74 -1.37 5.80; C -6.06 0.77 5.77; Ru 0.01 -0.01 -8.42; C -5.39 3.10 5.68; Ru 5.40 -1.56 -6.30; Ru 4.05 -3.90 -6.30; C -6.40 2.13 5.72; Ru -1.34 2.33 -8.44; Ru -2.69 -0.01 -8.44; Ru 1.35 2.32 -8.44; Ru 1.35 -2.34 -8.44; Ru -1.34 -2.34 -8.44; Ru 2.70 -0.01 -8.44; Ru 0.01 1.55 9.05; Ru -1.35 -0.79 9.07; Ru 1.36 -0.79 9.07; Ru -2.70 1.54 9.07; Ru 2.71 1.54 9.07; Ru 0.01 -3.12 9.08; Ru 4.05 2.32 -8.43; Ru 4.05 -2.34 -8.43; Ru -1.34 3.89 9.07; Ru -2.69 -3.12 9.07; Ru -4.05 -0.79 9.07; Ru 4.06 -0.79 9.07; C -7.75 2.52 5.77; Ru 2.70 -4.68 -8.43; Ru 5.40 -0.01 -8.44; Ru 8.10 -1.57 -6.31; Ru -4.04 3.88 9.08; Ru -5.39 1.55 9.08; Ru -1.34 0.77 -10.57; Ru 1.35 0.76 -10.57; Ru 0.00 -1.57 -10.57; Ru 2.70 -1.57 -10.57; Ru 6.75 -2.34 -8.43; Ru 2.71 3.10 -10.56; Ru -4.04 0.77 -10.57; Ru 1.35 -3.90 -10.56; Ru 4.05 0.77 -10.57; Ru 4.05 -3.90 -10.56; Ru 5.40 -1.57 -10.57; Ru -8.09 1.56 9.07; Ru 6.75 0.77 -10.57; Ru 9.44 -2.35 -8.43; Ru 6.75 -3.90 -10.56; Ru 8.10 -1.57 -10.57"}, "notes_on_the_results": {"doubts": ["In RPBE+D4, at the interface, the program questioned a state or an energy (dispersion_reference_change)."]}, "run_times": ["r²SCAN+rVV10 stresses of the perfect crystal, for its lattice, in the DFT code (2 atoms): 25 s on 16 vCPUs (AMD EPYC).", "relaxations with the learned potential PET-MAD, which propose the guest's sites, 3 runs (96 to 155 atoms): 96 to 261 s each on 16 vCPUs (AMD EPYC, Intel Xeon).", "r²SCAN+rVV10 relaxation, 19 runs (96 to 156 atoms): 114 to 3,229 s each on 8 vCPUs (AMD EPYC, Intel Xeon).", "r²SCAN+rVV10 single point, with a search for lower electronic states, in the DFT code, 2 runs (96 atoms): 641 to 807 s each on 8 vCPUs (AMD EPYC).", "rev-vdW-DF2 stresses of the perfect crystal, for its lattice, in the DFT code (2 atoms): 16 s on 16 vCPUs (AMD EPYC).", "rev-vdW-DF2 single point, with a search for lower electronic states, in the DFT code, 2 runs (96 atoms): 442 to 487 s each on 8 vCPUs (AMD EPYC).", "RPBE+D4 stresses of the perfect crystal, for its lattice, in the DFT code (2 atoms): 14 s on 16 vCPUs (AMD EPYC).", "RPBE+D4 single point, with a search for lower electronic states, in the DFT code, 2 runs (96 atoms): 320 to 334 s each on 8 vCPUs (AMD EPYC).", "r²SCAN+rVV10 single point, with a search for lower electronic states, in the DFT code, 3 runs (155 to 156 atoms): 861 to 2,076 s each on 16 vCPUs (AMD EPYC, Intel Xeon).", "r²SCAN+rVV10 single point, with a search for lower electronic states, in the DFT code, 7 runs (155 atoms): 61 to 70 s each on one H200.", "rev-vdW-DF2 single point, with a search for lower electronic states, in the DFT code, 2 runs (155 atoms): 23 to 34 s each on one H200.", "RPBE+D4 single point, with a search for lower electronic states, in the DFT code, 2 runs (155 atoms): 22 to 34 s each on one H200.", "r²SCAN+rVV10 relaxation (156 atoms): 1,031 s on 16 vCPUs (AMD EPYC 9R45).", "r²SCAN+rVV10 single point, with a search for lower electronic states, in the DFT code (156 atoms): 2,811 s on 32 vCPUs (Intel Xeon).", "rev-vdW-DF2 single point, with a search for lower electronic states, in the DFT code (155 atoms): 733 s on 16 vCPUs (Intel Xeon).", "rev-vdW-DF2 single point, with a search for lower electronic states, in the DFT code (155 atoms): 29 s on one H100.", "RPBE+D4 single point, with a search for lower electronic states, in the DFT code (155 atoms): 993 s on 16 vCPUs (Intel Xeon).", "RPBE+D4 single point, with a search for lower electronic states, in the DFT code (155 atoms): 37 s on one H100.", "rev-vdW-DF2 single point, with a search for lower electronic states, in the DFT code (156 atoms): 648 s on 32 vCPUs (Intel Xeon).", "RPBE+D4 single point, with a search for lower electronic states, in the DFT code (156 atoms): 826 s on 32 vCPUs (Intel Xeon)."]}